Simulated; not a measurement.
{"title": "Co-reactant's ligand exchange, on α-cristobalite SiO₂(101) with 4.9 single silanols per nm²: first Cu(hfac)₂ binds at O–H and loses hfac as Hhfac; and in this step H₂O replaces the grafted group's hfac with OH, releasing Hhfac", "sort": "co-reactant's ligand exchange", "process": "Steps of this sort occur in a co-reactant's half-cycle of atomic layer deposition. These molecules and this surface are one of many combinations that were calculated for comparison, and need not be a working process.", "equation": "O–Cu(hfac)* + H₂O → O–Cu(OH)* + Hhfac", "notation": "A star marks what is bound to the surface. The atoms before a grafted atom count the surface's hydrogens that its ligands have taken, and it may be bonded to more. hfac is hexafluoroacetylacetonato.", "surface": "α-cristobalite SiO₂(101) with 4.9 single silanols per nm², carrying the product of O–H* + Cu(hfac)₂ → O–Cu(hfac)* + Hhfac. Its Cu atom is bonded to one O of the face's own", "molecules": ["Cu(hfac)₂, bis(hexafluoroacetylacetonato)copper", "H₂O, water", "Hhfac, hexafluoroacetylacetone (enol)"], "series": [{"series": "on α-cristobalite SiO₂(101) with 4.9 single silanols per nm²: first M(hfac)₂ binds at O–H and loses hfac as Hhfac; and in this step H₂O replaces the grafted group's hfac with OH, releasing Hhfac", "what_changes": "the central atom M", "here": "Cu"}, {"series": "on α-cristobalite SiO₂(101) with 4.9 single silanols per nm²: first CuL₂ binds at O–H and loses L as HL; and in this step H₂O replaces the grafted group's L with OH, releasing HL", "what_changes": "the ligand L", "here": "hfac"}, {"series": "on α-cristobalite SiO₂(101) with 4.9 single silanols per nm²: first Cu(hfac)₂ binds at O–H and loses hfac as Hhfac; and in this step HY replaces the grafted group's hfac with Y, releasing Hhfac", "what_changes": "the molecule HY", "here": "H₂O"}, {"series": "on α-cristobalite SiO₂(101) with 4.9 single silanols per nm²: first Cu(hfac)₂ binds at O–H and loses hfac as Hhfac; and in this step H₂O replaces the grafted group's hfac with OH, releasing Hhfac, with or without a helper, whose own adsorption counts in energies from the gas", "what_changes": "the helping molecule", "here": "none"}], "method": {"slab": "The slab was cut from the bulk crystal, with two sheets of tetrahedra. Its lowest layers are held at the bulk's places, and their cut bonds are capped with H. Its top was annealed with the learned potential PET-MAD-S 1.6, and r²SCAN+rVV10 then chose among several forms. The cell has r²SCAN+rVV10's own lattice constants. For this record DFT relaxed all but the 40 held atoms of the slab's 126 (CuSi₃₂C₅H₁₆O₆₆F₆), in a periodic cell of 12.86 by 12.86 Å at 99° (1.63 nm²) that is 27.5 Å high.", "dft": "Plane-wave PAW DFT in our DFT code, with a cutoff of 570 eV (around which the plane waves fade out), the Γ point alone, Gaussian smearing of 0.01 eV and a dipole correction. Each gas is one molecule in a box, at the same cutoff. Structures were converged on r²SCAN+rVV10's own forces, to 0.03 eV/Å unless a doubt says otherwise, by our optimiser, in which a learned potential only chooses the next point. Each energy is then a single point with a search for lower electronic states, magnetic ones included. The values in HSE06-D3(BJ), rev-vdW-DF2, RPBE and ωB97M-V are such single points on r²SCAN+rVV10's structures, and not those methods' own minima or saddles. RPBE has no dispersion term, so can put a state that dispersion binds, as it does a large adsorbed molecule, far too high.", "search": "Paths were searched with the potential PET-MAD (PET-MAD-S 1.6, learned from r²SCAN without spin), with D3(BJ) added. From 6 choices of reacting atoms it relaxed 224 poses with the bonds half made, tried to climb from 32 of them to saddles, and drove the bonds from 20 other starts, and found 22 paths, repeats included. The choices were of these sorts: at the grafted Cu, with the molecule's hydrogen going straight to the hfac; at the grafted Cu, with the molecule's proton passed on by an OH bonded to one Si. A second learned potential made 171 further searches for saddles and relaxed 200 poses of the adsorbed gas. 4 of the lowest paths were then tried in DFT. The record gives one that runs downhill from the gas if there is one, and otherwise the lowest, preferring those without side reactions. Each saddle has a negative curvature in DFT, and was followed down on both sides. A lower path, or another reaction altogether, may exist. Any barrier between the gas and the path's start wasn't searched for in DFT.", "zero_point_terms": "They are harmonic, from the vibrations of 12 atoms at and around the reacting bonds, with all the others held. Each is for r²SCAN+rVV10's own states, and needn't suit a method whose value is between others. None is given for a value whose free molecule isn't wholly among those atoms.", "warnings": "The optimiser's points go through the program's interface for dynamics, which can warn of a trajectory's energy whenever the search jumps to an unrelated structure. A real change of electronic state at a given structure shows against its single point, and is then listed as a doubt."}, "known_errors": ["This sort of step missed our check against measurements. Against 4 measured apparent activation energies, of silanes with silica's OH and of water with Al–CH₃, with zero-point terms added, r²SCAN+rVV10 was off by 0.27 eV on average (31% of their mean size), and too low in 2. On the same structures the error was 0.26 eV (30%) in HSE06-D3(BJ), 0.28 eV (33%) in rev-vdW-DF2, 0.48 eV (56%) in RPBE. Of 5 differences over 0.3 eV between those cases, r²SCAN+rVV10 had the right sign in 3, and was off by 0.45 eV (55%) on average. One reference was measured in supercritical CO₂, and one is our slope through two measured rates. No barrier of a metal precursor, or on a nitride, was checked. As a rough test of energies, one molecule's ligand exchanges in r²SCAN+rVV10 released this share of a whole cycle's measured heat, which includes the film's condensation: 72% for Al₂O₃.", "In 97 random steps of this kind, searched with one potential, a second search with twice the tries found a path more than 0.1 eV lower, or one with no barrier, in 16, where barriers averaged 0.9 eV. Three slower ones hadn't ended, and neither search can find a mechanism that wasn't among its routes.", "On our structures, mostly of non-metals, VASP's single points repeated 133 of r²SCAN+rVV10's barriers to 0.008 eV on average (1% of their mean size), and 159 reaction energies to 0.012 eV (1%). A finer k-mesh moved such values by under 0.01 eV on average (under 1%), and by 0.17 eV at most.", "Energies are electronic ones, extrapolated to no smearing, with no zero-point, thermal or entropy terms and no spin–orbit coupling. They hold for this slab and coverage, and the slab's size wasn't varied for this case."], "doubts": ["Some of these results are doubtful; see the notes after them."], "reacting_bonds": {"site_and_mechanism": "at the grafted Cu, with the molecule's proton passed on by an OH bonded to one Si", "bonds_to_form": ["Cu112–O127", "H128–O105", "H109–O118"], "bonds_to_break": ["O127–H128", "O105–H109"], "bonds_free_to_break_or_stay": ["Cu112–O118", "Cu112–O125"]}, "outcome": "One saddle was found on the path. The path's largest rise is from the adsorbed complex to the products apart.", "values": [{"quantity": "barrier", "definition": "The energy of the saddle less that of the adsorbed complex. The path itself starts 0.63 eV above the latter, and no barrier between those two was calculated.", "eV": {"r²SCAN+rVV10": 1.44, "HSE06-D3(BJ)": 1.39, "rev-vdW-DF2": 1.29, "RPBE": 1.32, "ωB97M-V": 1.51}, "agreement": "The slab's 4 methods with dispersion span 0.22 eV, or 15% of r²SCAN+rVV10's value.", "zero_point_term_to_add_eV": {"r²SCAN+rVV10": -0.16}}, {"quantity": "saddle's energy from the gas", "definition": "The energy of the saddle less that of the reactants apart. It's negative where the saddle lies below the gas's level.", "eV": {"r²SCAN+rVV10": 0.38, "HSE06-D3(BJ)": 0.4, "rev-vdW-DF2": 0.48, "RPBE": 0.9, "ωB97M-V": 0.48}, "agreement": "The slab's 4 methods with dispersion agree on the sign, and span 0.10 eV, or 26% of r²SCAN+rVV10's value. RPBE, without dispersion, has the same sign as r²SCAN+rVV10.", "zero_point_term_to_add_eV": {"r²SCAN+rVV10": -0.03}}, {"quantity": "reverse barrier", "definition": "The energy of the saddle less that of the path's end.", "eV": {"r²SCAN+rVV10": 0.05, "HSE06-D3(BJ)": 0.05, "rev-vdW-DF2": 0.04, "RPBE": 0.06, "ωB97M-V": 0.15}, "agreement": "The slab's 4 methods with dispersion span 0.11 eV.", "zero_point_term_to_add_eV": {"r²SCAN+rVV10": -0.11}}, {"quantity": "largest rise", "definition": "Each method's own largest rise from one state to a later one, between the reactants and the products, among the states that it calculated. In r²SCAN+rVV10 it's from the adsorbed complex to the products apart.", "eV": {"r²SCAN+rVV10": 2.0, "HSE06-D3(BJ)": 1.84, "rev-vdW-DF2": 1.63, "RPBE": 1.32, "ωB97M-V": 1.97}, "agreement": "The slab's 4 methods with dispersion span 0.37 eV, or 19% of r²SCAN+rVV10's value."}, {"quantity": "adsorption energy", "definition": "The energy of the adsorbed complex less that of the reactants apart. It's negative where the gas binds, before it reacts. Only places near the reacting sites were searched.", "eV": {"r²SCAN+rVV10": -1.06, "HSE06-D3(BJ)": -0.99, "rev-vdW-DF2": -0.81, "RPBE": -0.43, "ωB97M-V": -1.03}, "agreement": "The slab's 4 methods with dispersion agree on the sign, and span 0.25 eV, or 24% of r²SCAN+rVV10's value. RPBE, without dispersion, has the same sign as r²SCAN+rVV10.", "zero_point_term_to_add_eV": {"r²SCAN+rVV10": 0.14}}, {"quantity": "reaction energy", "definition": "The energy of the products apart less that of the reactants apart. It's negative where the step releases energy. The surface after was relaxed from this path's end, and may not be in its lowest form.", "eV": {"r²SCAN+rVV10": 0.94, "HSE06-D3(BJ)": 0.86, "rev-vdW-DF2": 0.82, "RPBE": 0.44, "ωB97M-V": 0.94}, "agreement": "The slab's 4 methods with dispersion agree on the sign, and span 0.12 eV, or 13% of r²SCAN+rVV10's value. RPBE, without dispersion, has the same sign as r²SCAN+rVV10."}, {"quantity": "reaction energy before anything leaves", "definition": "The energy of the path's end less that of the reactants apart.", "eV": {"r²SCAN+rVV10": 0.33, "HSE06-D3(BJ)": 0.35, "rev-vdW-DF2": 0.44, "RPBE": 0.84, "ωB97M-V": 0.34}, "agreement": "The slab's 4 methods with dispersion agree on the sign, and span 0.11 eV, or 33% of r²SCAN+rVV10's value. RPBE, without dispersion, has the same sign as r²SCAN+rVV10.", "zero_point_term_to_add_eV": {"r²SCAN+rVV10": 0.08}}, {"quantity": "desorption energy of what leaves", "definition": "The energy of the products apart less that of the path's end. It includes the surface's relaxation afterwards, and no barrier to it was searched for.", "eV": {"r²SCAN+rVV10": 0.61, "HSE06-D3(BJ)": 0.51, "rev-vdW-DF2": 0.39, "RPBE": -0.4, "ωB97M-V": 0.6}, "agreement": "The slab's 4 methods with dispersion agree on the sign, and span 0.22 eV, or 36% of r²SCAN+rVV10's value. RPBE, without dispersion, has the opposite sign to r²SCAN+rVV10."}], "rate_constants": {"about": "log₁₀ of rates in s⁻¹ over one saddle at one site, by harmonic transition-state theory. Each takes its method's energies, and r²SCAN+rVV10's quantum vibrations of the atoms that the zero-point terms cover, with those under 50 cm⁻¹ raised to that. The spread is that of the methods with dispersion. It isn't the whole error, since tunnelling, other paths, anharmonic motion and the other atoms' entropy are left out. None is given where a barrier is too low for the theory, or from a molecule that the method binds by under 3kT. They haven't been checked against measurements, and aren't rates of growth or etching.", "tables": [{"of": "From the gas over the saddle. It's for a free site and an ideal gas at 1 Torr, and holds while adsorbed molecules mostly desorb again. None is given where they would mostly fill the site. The products lie above this saddle, so the whole step can be far slower.", "rates": [{"celsius": 100, "log10_per_second": {"r²SCAN+rVV10": null, "HSE06-D3(BJ)": null, "rev-vdW-DF2": -3.9, "RPBE": -9.6, "ωB97M-V": null}}, {"celsius": 200, "log10_per_second": {"r²SCAN+rVV10": -1.7, "HSE06-D3(BJ)": -1.9, "rev-vdW-DF2": -2.7, "RPBE": -7.2, "ωB97M-V": -2.8}, "spread_in_decades": 1.1}, {"celsius": 300, "log10_per_second": {"r²SCAN+rVV10": -1.1, "HSE06-D3(BJ)": -1.3, "rev-vdW-DF2": -1.9, "RPBE": -5.6, "ωB97M-V": -2.0}, "spread_in_decades": 0.9}, {"celsius": 400, "log10_per_second": {"r²SCAN+rVV10": -0.6, "HSE06-D3(BJ)": -0.8, "rev-vdW-DF2": -1.4, "RPBE": -4.5, "ωB97M-V": -1.4}, "spread_in_decades": 0.8}]}, {"of": "From the adsorbed complex over the saddle. The molecule can desorb instead, so this doesn't rank gases by how readily they react. The products lie above this saddle, so the whole step can be far slower.", "rates": [{"celsius": 100, "log10_per_second": {"r²SCAN+rVV10": -4.5, "HSE06-D3(BJ)": -3.8, "rev-vdW-DF2": -2.4, "RPBE": -2.9, "ωB97M-V": -5.5}, "spread_in_decades": 3.1}, {"celsius": 200, "log10_per_second": {"r²SCAN+rVV10": -0.8, "HSE06-D3(BJ)": -0.3, "rev-vdW-DF2": 0.8, "RPBE": 0.4, "ωB97M-V": -1.6}, "spread_in_decades": 2.4}, {"celsius": 300, "log10_per_second": {"r²SCAN+rVV10": 1.6, "HSE06-D3(BJ)": 2.0, "rev-vdW-DF2": 2.9, "RPBE": 2.6, "ωB97M-V": 1.0}, "spread_in_decades": 1.9}, {"celsius": 400, "log10_per_second": {"r²SCAN+rVV10": 3.3, "HSE06-D3(BJ)": 3.7, "rev-vdW-DF2": 4.4, "RPBE": 4.2, "ωB97M-V": 2.7}, "spread_in_decades": 1.7}]}]}, "notes": ["A separate search over sites and conformers found no product of this equation alone that lies more than 0.05 eV below this path's."], "states": {"about": "All of these are r²SCAN+rVV10's, unless a key names another method. An atom's number is its place in the cell, and a bonded neighbour is any atom within about 1.3 times the sum of the covalent radii, which at a saddle can be a mere contact. Energies count from the surface before the step, with any arriving gas far away. An imaginary wavenumber is from DFT's curvature along a direction that the optimiser's model gave, so its size is a lower limit. Stiff vibrations are the harmonic ones above 1300 cm⁻¹, of the atoms around the reacting bonds alone. Atoms' moments are Hirshfeld's. A slab's gap and edges are those of the whole thin slab at its k-points, surface states and underside included, so they aren't the material's own. Where a molecule has no bound empty level, its LUMO is a state of its box. The dipole is the whole cell's, and is positive where its positive end is on top.", "in_order": [{"state": "the surface before the step", "is": "a minimum", "lengths_Å": {"H109–O118": 1.86, "O105–H109": 0.97, "Cu112–O118": 1.92, "Cu112–O125": 1.87}, "stiff_vibrations_per_cm": [1460, 1600, 3648], "bonded_neighbours_Å": {"O105": "H109 0.97, Si82 1.62", "H109": "O105 0.97", "Cu112": "O98 1.78, O125 1.87, O118 1.92", "O118": "C117 1.27, Cu112 1.92", "O125": "C120 1.26, Cu112 1.87"}, "bader_charges_e": {"O105": -1.47, "H109": 0.64, "Cu112": 1.23, "O118": -1.17, "O125": -1.15}, "moments_muB": {"cell": 1.0, "Cu112": 0.65, "O98": 0.13}, "gap_eV": {"r²SCAN+rVV10": 1.56, "HSE06-D3(BJ)": 3.64}, "band_edges_from_the_vacuum_eV": {"r²SCAN+rVV10": {"highest_filled": -6.93, "lowest_empty": -5.37}, "HSE06-D3(BJ)": {"highest_filled": -8.01, "lowest_empty": -4.37}}, "dipole_e_Å": 0.22}, {"state": "the arriving gas", "is": "a molecule of H₂O", "lengths_Å": {"O127–H128": 0.96}, "stiff_vibrations_per_cm": [1642, 3810, 3912], "bonded_neighbours_Å": {"O127": "H128 0.96, H129 0.96", "H128": "O127 0.96"}, "bader_charges_e": {"O127": -1.14, "H128": 0.57}, "homo_lumo_gap_eV": {"r²SCAN+rVV10": 7.22, "HSE06-D3(BJ)": 7.97}}, {"state": "the adsorbed complex", "is": "a minimum off the path, the lowest that was found with the gas whole, which may lie at another site", "energy_eV": -1.06, "lengths_Å": {"O127–H128": 0.98, "O127–Cu112": 1.99, "H129–O69": 1.8}, "stiff_vibrations_per_cm": [1477, 1615, 1661, 3539, 3591, 3603], "bonded_neighbours_Å": {"O69": "Si64 1.62, Si74 1.65", "Cu112": "O98 1.87, O125 1.92, O118 1.97, O127 1.99", "O127": "H129 0.98, H128 0.98, Cu112 1.99", "H128": "O127 0.98", "H129": "O127 0.98"}, "bader_charges_e": {"O69": -1.68, "Cu112": 1.29, "O127": -1.18, "H128": 0.64, "H129": 0.62, "sum over the atoms from the gas": 0.08}, "moments_muB": {"cell": 1.0, "Cu112": 0.69}, "gap_eV": {"r²SCAN+rVV10": 2.15, "HSE06-D3(BJ)": 4.2}, "dipole_e_Å": -0.01}, {"state": "the path's start", "is": "a minimum", "energy_eV": -0.43, "lengths_Å": {"Cu112–O127": 2.41, "H128–O105": 1.71, "H109–O118": 1.82, "O127–H128": 0.99, "O105–H109": 0.97, "Cu112–O118": 1.92, "Cu112–O125": 1.87}}, {"state": "the saddle", "is": "a saddle", "energy_eV": 0.38, "lengths_Å": {"Cu112–O127": 1.85, "H128–O105": 1.02, "H109–O118": 1.16, "O127–H128": 1.57, "O105–H109": 1.24, "Cu112–O118": 2.31, "Cu112–O125": 1.97}, "angles_deg": {"H128–O127–Cu112": 94, "O118–Cu112–O127": 86, "O125–Cu112–O127": 108, "O127–H128–O105": 160, "H109–O105–H128": 97, "O105–H109–O118": 150, "Cu112–O118–H109": 98}, "imaginary_wavenumber_per_cm": 456, "stiff_vibrations_per_cm": [1490, 1617, 1751, 2662, 3827], "bonded_neighbours_Å": {"O105": "H128 1.02, H109 1.24, Si82 1.66", "H109": "O118 1.16, O105 1.24", "Cu112": "O98 1.79, O127 1.85, O125 1.97", "O118": "H109 1.16, C117 1.27", "O125": "C120 1.25, Cu112 1.97", "O127": "H129 0.96, Cu112 1.85", "H128": "O105 1.02"}, "bader_charges_e": {"O105": -1.45, "H109": 0.67, "Cu112": 1.25, "O118": -1.23, "O125": -1.15, "O127": -1.2, "H128": 0.66}, "moments_muB": {"cell": 1.0, "Cu112": 0.72}, "gap_eV": {"r²SCAN+rVV10": 1.49, "HSE06-D3(BJ)": 3.49}, "dipole_e_Å": 0.23}, {"state": "the path's end", "is": "a minimum", "energy_eV": 0.33, "lengths_Å": {"Cu112–O127": 1.83, "H128–O105": 0.99, "H109–O118": 1.01, "O127–H128": 1.8, "O105–H109": 1.59, "Cu112–O118": 2.38, "Cu112–O125": 1.99}, "stiff_vibrations_per_cm": [1303, 1464, 1629, 2890, 3316, 3842], "bonded_neighbours_Å": {"O105": "H128 0.99, Si82 1.64", "H109": "O118 1.01", "Cu112": "O98 1.79, O127 1.83, O125 1.99", "O118": "H109 1.01, C117 1.30", "O125": "C120 1.24, Cu112 1.99", "O127": "H129 0.96, Cu112 1.83", "H128": "O105 0.99"}, "bader_charges_e": {"O105": -1.47, "H109": 0.68, "Cu112": 1.25, "O118": -1.22, "O125": -1.15, "O127": -1.2, "H128": 0.65}, "moments_muB": {"cell": 1.0, "Cu112": 0.72}, "gap_eV": {"r²SCAN+rVV10": 1.49, "HSE06-D3(BJ)": 3.66}, "dipole_e_Å": 0.4}, {"state": "the surface after the step", "is": "a minimum", "lengths_Å": {"Cu112–O127": 1.83, "H128–O105": 0.97, "O127–H128": 2.2}, "stiff_vibrations_per_cm": [3729, 3833], "bonded_neighbours_Å": {"O105": "H128 0.97, Si82 1.67, Cu112 2.01", "Cu112": "O98 1.78, O127 1.83, O105 2.01", "O127": "H129 0.96, Cu112 1.83", "H128": "O105 0.97"}, "bader_charges_e": {"O105": -1.4, "Cu112": 1.18, "O127": -1.18, "H128": 0.64}, "moments_muB": {"cell": 1.0, "Cu112": 0.67, "O98": 0.14}, "gap_eV": {"r²SCAN+rVV10": 1.46, "HSE06-D3(BJ)": 3.75}, "band_edges_from_the_vacuum_eV": {"r²SCAN+rVV10": {"highest_filled": -7.0, "lowest_empty": -5.54}, "HSE06-D3(BJ)": {"highest_filled": -8.23, "lowest_empty": -4.49}}, "dipole_e_Å": 0.12, "other_bonds_since_the_reactants": "O105–Cu112 formed"}, {"state": "the leaving gas", "is": "a molecule of C₅H₂O₂F₆", "lengths_Å": {"H109–O118": 1.01}, "stiff_vibrations_per_cm": [1388, 1543, 1664, 2894], "bonded_neighbours_Å": {"H109": "O118 1.01", "O118": "H109 1.01, C117 1.31", "O125": "C120 1.23"}, "bader_charges_e": {"H109": 0.65, "O118": -1.16, "O125": -1.15}, "homo_lumo_gap_eV": {"r²SCAN+rVV10": 3.76, "HSE06-D3(BJ)": 4.67}}]}, "structures": {"about": "Positions in Å of the reacting groups and the atoms that hold them, with the vacuum along +z. The slab is periodic in its plane, so two bonded atoms may be printed a cell apart. The minima and saddles are r²SCAN+rVV10's.", "the path's start": "Si82 3.43 2.81 12.77; O98 3.11 -1.47 13.86; O105 3.28 2.20 14.28; H109 4.11 1.83 14.64; Cu112 3.68 -0.94 15.44; F113 6.82 2.58 17.10; C114 6.95 1.61 16.18; F115 8.18 1.10 16.29; F116 6.82 2.16 14.97; C117 5.88 0.53 16.41; O118 4.94 0.51 15.57; C119 6.00 -0.28 17.54; C120 5.01 -1.20 17.87; C121 5.12 -1.98 19.19; F122 6.23 -1.68 19.86; F123 4.07 -1.70 19.97; F124 5.12 -3.29 18.94; O125 3.97 -1.49 17.21; H126 6.85 -0.16 18.19; O127 1.76 0.49 15.67; H128 2.20 1.21 15.16; H129 1.61 0.85 16.55", "the saddle": "Si82 3.44 2.81 12.77; O98 3.52 -1.55 13.87; O105 3.29 2.33 14.35; H109 4.10 1.65 15.01; Cu112 2.55 -0.58 15.01; F113 6.34 2.20 17.17; C114 6.57 1.21 16.29; F115 7.69 0.59 16.65; F116 6.74 1.77 15.09; C117 5.35 0.29 16.29; O118 4.32 0.74 15.69; C119 5.32 -0.88 17.02; C120 4.15 -1.65 17.17; C121 4.30 -2.93 18.03; F122 5.11 -2.72 19.08; F123 3.13 -3.36 18.48; F124 4.86 -3.89 17.28; O125 3.00 -1.47 16.70; H126 6.23 -1.21 17.51; O127 1.48 0.88 15.42; H128 2.44 1.92 14.73; H129 1.34 1.03 16.36", "the path's end": "Si82 3.43 2.78 12.79; O98 3.44 -1.49 13.85; O105 3.29 2.28 14.35; H109 4.21 1.43 15.33; Cu112 2.37 -0.58 14.95; F113 6.35 1.80 17.34; C114 6.49 0.85 16.40; F115 7.57 0.14 16.69; F116 6.66 1.47 15.23; C117 5.21 0.02 16.38; O118 4.15 0.63 15.95; C119 5.14 -1.23 16.91; C120 3.92 -1.97 16.97; C121 4.05 -3.37 17.62; F122 4.67 -3.28 18.81; F123 2.86 -3.93 17.81; F124 4.79 -4.16 16.83; O125 2.79 -1.66 16.57; H126 6.04 -1.69 17.30; O127 1.30 0.80 15.47; H128 2.43 1.98 14.72; H129 1.10 0.85 16.40"}, "notes_on_the_results": {"doubts": ["The path's start lies 0.63 eV above the adsorbed complex. No path up to it was converged, so a higher saddle may lie there. Or a much easier way may start from that complex."]}, "run_times": ["search for the lowest product with the learned potential PET-MAD and D3(BJ), 2 runs (129 to 141 atoms): 526 to 598 s each on 16 vCPUs (AMD EPYC, Intel Xeon).", "first guesses at the step's saddles with the learned potential PET-MAD and D3(BJ), 2 runs (129 to 141 atoms): 595 to 717 s each on 16 vCPUs (AMD EPYC).", "relaxations with a learned potential, and not DFT, 3 runs (114 to 129 atoms): 49 to 70 s each on one shared H100.", "checks of the proposed structures with the learned potential PET-MAD and D3(BJ), 3 runs (129 to 141 atoms): 126 to 468 s each on 8 vCPUs (AMD EPYC, Intel Xeon).", "r²SCAN+rVV10 relaxation in our DFT code, with the learned potential PET-MAD choosing the steps, 16 runs (112 to 129 atoms): 35 to 992 s each on 16 vCPUs (AMD EPYC, Intel Xeon).", "r²SCAN+rVV10 single point in our DFT code, with a search for lower electronic states, 19 runs (112 to 129 atoms): 54 to 344 s each on 16 vCPUs (AMD EPYC, AMD EPYC 9755, Intel Xeon, Intel Xeon 6975P-C).", "r²SCAN+rVV10 relaxation of a molecule in our DFT code, with the learned potential PET-MAD choosing the steps (29 atoms): 116 s on 16 vCPUs (AMD EPYC).", "r²SCAN+rVV10 single point of a molecule in our DFT code, with a search for lower electronic states (29 atoms): 62 s on 16 vCPUs (AMD EPYC).", "search for the step's paths with the learned potential PET-MAD and D3(BJ) (129 atoms): 7,004 s on 16 vCPUs (AMD EPYC).", "searches for saddles and their ends with a learned potential, and not DFT, 3 runs (129 atoms): 56 to 445 s each on one shared H100.", "turning groups about their bonds, with no energies: 2 s on 4 vCPUs (AMD EPYC).", "r²SCAN+rVV10 relaxation of a molecule in our DFT code, with the learned potential PET-MAD choosing the steps, 3 runs (3 to 15 atoms): 19 to 83 s each on 8 vCPUs (AMD EPYC, Intel Xeon).", "r²SCAN+rVV10 single point of a molecule in our DFT code, with a search for lower electronic states, 3 runs (3 to 15 atoms): 15 to 76 s each on 8 vCPUs (AMD EPYC, Intel Xeon).", "r²SCAN+rVV10 search for saddles and their ends in our DFT code, with the learned potential PET-MAD choosing the steps (129 atoms): 14,811 s on 16 vCPUs (Intel Xeon).", "rev-vdW-DF2 single point of a molecule in our DFT code, with a search for lower electronic states, 2 runs (3 to 15 atoms): 21 to 94 s each on 8 vCPUs (AMD EPYC, Intel Xeon).", "RPBE single point of a molecule in our DFT code, with a search for lower electronic states, 2 runs (3 to 15 atoms): 11 to 62 s each on 8 vCPUs (AMD EPYC, Intel Xeon).", "HSE06-D3(BJ) single point of a molecule in our DFT code, with a search for lower electronic states (3 atoms): 20 s on 8 vCPUs (AMD EPYC).", "ωB97M-V single point of a molecule in our DFT code, with a search for lower electronic states (3 atoms): 49 s on 8 vCPUs (AMD EPYC).", "HSE06-D3(BJ) single point of a molecule in our DFT code, with a search for lower electronic states (15 atoms): 10 s on one H100.", "ωB97M-V single point of a molecule in our DFT code, with a search for lower electronic states (15 atoms): 18 s on one H100.", "rev-vdW-DF2 single point in our DFT code, with a search for lower electronic states (126 atoms): 98 s on 16 vCPUs (AMD EPYC).", "RPBE single point in our DFT code, with a search for lower electronic states (126 atoms): 117 s on 16 vCPUs (Intel Xeon).", "HSE06-D3(BJ) single point in our DFT code, with a search for lower electronic states (126 atoms): 38 s on one H100.", "ωB97M-V single point in our DFT code, with a search for lower electronic states (126 atoms): 52 s on one H100.", "rev-vdW-DF2 single points on 4 structures in our DFT code, with a search for lower electronic states (129 atoms): 280 s on 16 vCPUs (AMD EPYC).", "RPBE single points on 4 structures in our DFT code, with a search for lower electronic states (129 atoms): 316 s on 16 vCPUs (AMD EPYC).", "HSE06-D3(BJ) single points on 4 structures in our DFT code, with a search for lower electronic states (129 atoms): 79 s on one H100.", "ωB97M-V single points on 4 structures in our DFT code, with a search for lower electronic states (129 atoms): 192 s on one H100.", "r²SCAN+rVV10 force constants by finite differences in our DFT code, 5 runs (114 to 129 atoms): 734 to 1,299 s each on 16 vCPUs (AMD EPYC).", "r²SCAN+rVV10 force constants by finite differences in our DFT code, 2 runs (3 to 15 atoms): 71 to 372 s each on 8 vCPUs (AMD EPYC, Intel Xeon)."]}